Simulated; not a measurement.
{"film": "amorphous HfAl₂O₅", "guest": "Pb", "charge": "+2", "method": "Plane-wave PAW DFT in our DFT code, at Γ, in fixed periodic cells with one added atom of the guest. Many starts were proposed by a learned potential, and r²SCAN found every structure here, with a cutoff of 330 eV, coarse grids and a held total spin. Energies are single points at those structures, with a free spin and the program's search for lower electronic states, in r²SCAN, r²SCAN+rVV10 and PBEsol at 570 eV, and in HSE06 and DD-PBE0 at 510 eV. (The cutoffs are smooth, and the program's warnings quote their upper ends, 10% higher.) Another method may prefer another site, spin or path than r²SCAN's. DD-PBE0 is PBE0 with 1/ε∞ of exact exchange, here 0.3. A full shell with a wide gap was tested for a magnetic state only in r²SCAN. There is no spin–orbit coupling, and no thermal or zero-point term. A cell's highest filled and lowest empty Kohn–Sham levels are given where they lie at the guest, shifted for its images, which can put them outside the gap.", "cells": "The film is modelled by 6 periodic cells, with no surface, which were chosen from 8 for a low energy and a wide gap. First the learned potential PET-MAD-S 1.6 quenched them from the melt at a median rate of about 70 K/ps, with springs to keep hot anions from pairing. r²SCAN, in an earlier build of our DFT code, then aged each by keeping whichever of over 100 local disturbances lowered it, and r²SCAN+rVV10 relaxed it to zero stress. This record uses 2 of them.", "check_against_measurements": "This film and charge haven't been checked. In the method's main check, which it missed, singly charged ions' barriers in SiO₂ and As₂Se₃ were about a quarter too low. Six looser comparisons were from 56% too low to 31% too high, and four disputed or doubtful measurements were missed by factors of 2 to 9.", "known_errors": "Cells' barriers scatter by a median 21% of their mean. A missed chain leaves a barrier too high, and a missed site too low. Searched twice as hard from another seed, 11 barriers under 2.8 eV moved by a mean of 7% (37% at worst). Higher ones are usually too high: 11 moved by a mean of 12% (39% at worst), mostly downwards. The RPA, at r²SCAN's structures, differed from 113 full shells' barriers by a mean of 4%, and VASP's r²SCAN from 14 barriers by 1%. In cells four times as large, 9 barriers at charge +1 moved by a mean of 1.4%, and 3 other saddles weren't found again. Real films have rarer and deeper traps, and other defects, than a few small cells do.", "film_alone": {"atoms_in_a_cell": {"Al": 28, "Hf": 14, "O": 70}, "density_g_per_cm3": 5.83, "r²SCAN_permittivity_at_Γ_as_a_median_of_three_cells": {"static": 13.56, "optical": 3.38}, "gap_at_Γ_eV": {"r²SCAN": 4.77, "r²SCAN+rVV10": 4.72, "PBEsol": 4.12, "HSE06": 5.89, "DD-PBE0": 7.15}}, "definitions": "A cell's barrier is the highest top on the lowest chain of hops found that takes the guest from its lowest site to a site at least 10 Å away, and counts from the lowest site. The search, in r²SCAN, pulled the guest from the low sites in many directions, ran elastic bands between some of them, converged the saddles that mattered, and relaxed to both sides of each. The other methods were run only at the first site and r²SCAN's one or two highest tops, so they can miss their own highest. It's that atom's own barrier, with no field and no other defect. The charge is the whole cell's, and the barrier has no correction for its images. The film's strain energy is that of its atoms as they stand, with the guest taken away, over the untouched film. Its lasting change compares the last site with the first, each emptied and relaxed. Two of the film's atoms count as bonded up to 0.33 Å over their covalent radii's sum, unless both are Si, Ge, B or P and they share two or more N, O or C neighbours. A bond is listed as broken or made only if their distance also changes by over 0.5 Å, and a metal's contacts with metals, Si or Ge aren't listed.", "this_charge's_mean_energy_over_the_stablest_at_mid-gap_eV": {"r²SCAN": 0.0, "HSE06": 0.0}, "methods_spread_percent_of_r²SCAN's": 7, "methods_agree_on_the_cells'_order": true, "rates": {"about": "log₁₀ of the rate a second of such a move, from each method's mean barrier, with an assumed prefactor of 10¹³ a second, no field, and the film and the charge unchanged. An error of 0.2 eV is 1.5 powers of ten at 400 °C.", "100 °C": {"r²SCAN": -57.2, "r²SCAN+rVV10": -57.5, "PBEsol": -52.6, "HSE06": -55.6, "DD-PBE0": -55.5, "r²SCAN's_slowest_and_fastest_cells": [-61.1, -53.4]}, "400 °C": {"r²SCAN": -25.9, "r²SCAN+rVV10": -26.1, "PBEsol": -23.4, "HSE06": -25.0, "DD-PBE0": -25.0, "r²SCAN's_slowest_and_fastest_cells": [-28.1, -23.8]}}, "by_cell": {"cell 1": {"search": "9 paths that a learned potential proposed, 177 pulls and 5 bands met 129 sites and 46 converged saddles, in 10,255 force calls, of which the last 5,007 gained little or nothing.", "r²SCAN": {"lowest_site": {"film's_bonds_changed": {"broken": {"Al–O": 16, "Hf–O": 8}, "made": {"Al–O": 12, "Hf–O": 7}}, "neighbours_Å": "O 2.31, O 2.43, O 2.48, O 2.52", "guest's_Bader_charge_e": 1.44, "cell's_moment_μB": 0, "film's_strain_energy_eV": 2.68, "atoms_within_3.6_Å_of_the_guest_xyz": "O -0.22 -0.68 2.19; O -1.25 1.53 1.40; O 2.21 0.55 0.96; O -2.20 0.73 -0.99; O 1.39 1.88 -1.55; O 1.08 -0.64 -2.78; O -2.59 -1.42 0.85; O -1.60 -1.53 -2.25; Al 2.80 1.42 -0.47; Al -2.83 -1.03 -1.04; Al -1.06 0.67 2.98; Al 0.55 -2.19 2.33; Al -2.75 1.88 0.37; O 2.22 -2.14 1.77; Al 1.35 1.08 -3.11"}, "highest_top": {"distance_from_the_lowest_site_Å": 7.9, "film's_bonds_changed_since_then": {"broken": {"Al–O": 7, "Hf–O": 1}, "made": {"Al–O": 4, "Hf–O": 3}}, "neighbours_Å": "O 2.07, O 2.22, O 2.30, O 2.57, Hf 2.78", "guest's_Bader_charge_e": 1.35, "cell's_moment_μB": 0, "highest_filled_level": {"over_the_film's_valence_edge_eV": 0.09, "share_on_the_guest": 0.22}, "film's_strain_energy_eV": 5.46, "atoms_within_3.6_Å_of_the_guest_xyz": "O -1.47 1.21 -0.81; O 0.73 0.69 1.98; O -1.67 -0.62 1.45; O 0.53 -0.19 -2.50; Al -0.92 0.48 2.57; Hf 1.79 -1.52 -1.48; O 0.43 -2.64 -0.87; O 2.56 -1.01 0.58; Al -1.17 0.70 -2.55; O 0.65 2.76 0.64; O 0.37 -2.23 2.14; Hf 1.83 -0.95 2.73"}, "hops": [{"top_eV": 3.79, "top_is": "the highest point of a pull or a band, as no saddle converged", "neighbours_at_the_top_Å": "O 2.02, O 2.44, O 2.48, O 2.57, O 2.69", "next_site_eV": 1.16, "neighbours_there_Å": "O 2.30, O 2.39, O 2.41, O 2.54", "guest_moves_Å": 0.1, "film's_largest_move_Å": 0.9}, {"top_eV": 3.97, "top_is": "the highest point of a pull or a band, as no saddle converged", "neighbours_at_the_top_Å": "O 2.28, O 2.39, O 2.40, O 2.43, Al 2.65", "next_site_eV": 0.48, "neighbours_there_Å": "O 2.33, O 2.39, O 2.42, O 2.49, O 2.65, O 2.69", "guest_moves_Å": 1.1, "film's_largest_move_Å": 2.5}, {"top_eV": 4.27, "neighbours_at_the_top_Å": "O 2.10, O 2.12, O 2.47, Al 2.50, O 2.60, O 2.61, O 2.66", "next_site_eV": 1.26, "neighbours_there_Å": "O 2.18, O 2.27, O 2.29, O 2.51", "guest_moves_Å": 4.6, "film's_largest_move_Å": 0.4, "lesser_sites_passed": 1}, {"top_eV": 4.91, "neighbours_at_the_top_Å": "O 2.07, O 2.22, O 2.30, O 2.57, Hf 2.78", "next_site_eV": 3.21, "neighbours_there_Å": "O 2.15, O 2.17, O 2.20, O 2.67, Hf 2.88", "guest_moves_Å": 4.0, "film's_largest_move_Å": 1.3}, {"top_eV": 3.81, "neighbours_at_the_top_Å": "O 2.17, O 2.27, O 2.33, O 2.69, Hf 3.09", "next_site_eV": 0.37, "neighbours_there_Å": "O 2.39, O 2.42, O 2.44, O 2.57, O 2.62, O 2.62", "guest_moves_Å": 3.1, "film's_largest_move_Å": 1.1}], "film's_bonds_changed_at_the_end": {"broken": {"Al–O": 7, "Hf–O": 1}, "made": {"Al–O": 5, "Hf–O": 3}}, "lasting_change_in_the_film_eV": -1.77}}, "cell 2": {"search": "9 paths that a learned potential proposed, 835 pulls and 25 bands met 397 sites and 101 converged saddles, in 45,287 force calls, of which the last 9,588 gained little or nothing. It had gone on from a lower site that was found after it first ended.", "r²SCAN": {"lowest_site": {"film's_bonds_changed": {"broken": {"Al–O": 10, "Hf–O": 8}, "made": {"Al–O": 12, "Hf–O": 5}}, "neighbours_Å": "O 2.30, O 2.53, O 2.57, O 2.64, O 2.68, O 2.70", "guest's_Bader_charge_e": 1.39, "cell's_moment_μB": 0, "lowest_empty_level": {"over_the_film's_valence_edge_eV": 3.54, "share_on_the_guest": 0.36}, "film's_strain_energy_eV": 1.36, "atoms_within_3.6_Å_of_the_guest_xyz": "O 2.26 0.29 -0.29; O -0.47 1.72 1.79; O 1.16 -1.07 -2.02; O 0.32 2.56 -0.55; O -2.53 0.79 0.40; O -1.68 -0.41 -2.07; O 1.68 0.24 2.46; O 1.66 -2.53 1.08; Hf 2.61 -1.78 -0.62; Hf -1.64 2.76 0.51; Al -3.01 0.32 -1.25; O -1.99 -1.67 2.04; Al -2.68 -0.08 1.94"}, "highest_top": {"distance_from_the_lowest_site_Å": 7.0, "film's_bonds_changed_since_then": {"broken": {"Al–O": 7, "Hf–O": 8}, "made": {"Al–O": 8, "Hf–O": 8}}, "neighbours_Å": "O 2.10, O 2.22, O 2.34, O 2.67, Hf 2.79", "guest's_Bader_charge_e": 1.28, "cell's_moment_μB": 0, "highest_filled_level": {"over_the_film's_valence_edge_eV": -0.19, "share_on_the_guest": 0.18}, "lowest_empty_level": {"over_the_film's_valence_edge_eV": 3.53, "share_on_the_guest": 0.35}, "film's_strain_energy_eV": 5.1, "atoms_within_3.6_Å_of_the_guest_xyz": "O -0.26 0.58 -2.00; O -1.99 0.22 0.96; O 2.22 0.48 -0.56; O -0.48 -2.05 1.65; Al 1.32 1.62 -1.80; Hf 1.09 -0.88 2.42; Al -2.13 -1.59 0.95; O -2.16 -1.60 -0.86; O 1.36 -1.69 -1.81; Al 2.67 -1.39 -0.76; Al -2.64 0.01 -1.68; O 2.49 -1.68 1.11; Al 0.70 -0.60 -3.18; O -0.98 3.21 -0.93; O 1.51 2.66 1.78"}, "hops": [{"top_eV": 4.49, "top_is": "the highest point of a pull or a band, as no saddle converged", "neighbours_at_the_top_Å": "O 2.22, O 2.31, O 2.32, O 2.42, O 2.49, O 2.67", "next_site_eV": 0.61, "neighbours_there_Å": "O 2.12, O 2.25, O 2.46, O 2.62, Al 3.04", "guest_moves_Å": 4.2, "film's_largest_move_Å": 3.8, "lesser_sites_passed": 11}, {"top_eV": 3.44, "neighbours_at_the_top_Å": "O 2.19, O 2.37, O 2.63", "next_site_eV": 0.61, "neighbours_there_Å": "O 2.12, O 2.25, O 2.46, O 2.62, Al 3.04", "guest_moves_Å": 0.0, "film's_largest_move_Å": 2.9}, {"top_eV": 3.44, "neighbours_at_the_top_Å": "O 2.19, O 2.37, O 2.63", "next_site_eV": 0.42, "neighbours_there_Å": "O 2.16, O 2.20, O 2.46, Al 3.07, Hf 3.13", "guest_moves_Å": 0.1, "film's_largest_move_Å": 3.0, "lesser_sites_passed": 2}, {"top_eV": 4.72, "top_is": "the highest point of a pull or a band, as no saddle converged", "neighbours_at_the_top_Å": "O 2.23, O 2.26, O 2.48, O 2.48, O 2.50, O 2.53, Hf 2.83, Hf 2.93", "next_site_eV": 0.37, "neighbours_there_Å": "O 2.16, O 2.21, O 2.47, O 2.71, Al 3.03", "guest_moves_Å": 0.0, "film's_largest_move_Å": 0.4, "lesser_sites_passed": 2}, {"top_eV": 3.09, "top_is": "the highest point of a pull or a band, as no saddle converged", "neighbours_at_the_top_Å": "O 2.10, O 2.15, O 2.17, Al 2.92", "next_site_eV": 0.31, "neighbours_there_Å": "O 2.16, O 2.22, O 2.49, O 2.71, Al 3.05", "guest_moves_Å": 0.1, "film's_largest_move_Å": 0.6, "lesser_sites_passed": 3}, {"neighbours_at_the_top_Å": "O 2.10, O 2.22, O 2.34, O 2.67, Hf 2.79", "next_site_eV": 1.65, "neighbours_there_Å": "O 2.16, O 2.17, O 2.25, Al 2.87, Hf 3.14", "guest_moves_Å": 8.0, "film's_largest_move_Å": 1.0, "lesser_sites_passed": 1}], "film's_bonds_changed_at_the_end": {"broken": {"Al–O": 6, "Hf–O": 6}, "made": {"Al–O": 9, "Hf–O": 9}}, "lasting_change_in_the_film_eV": -0.05}}}, "run_times": ["further relaxations at one charge, in r²SCAN at the searches' cutoff, in our DFT code, 2 runs (113 atoms): 65 to 71 s each on one H100.", "a stretch of the search for hops, in r²SCAN at the searches' cutoff, in our DFT code, 9 runs (113 atoms): 339 to 1,625 s each on one H100.", "searches for saddles and their ends with a learned potential, and not DFT, 6 runs (113 atoms): 376 to 770 s each on one shared H100.", "saddles from proposed paths, in r²SCAN at the searches' cutoff, in our DFT code, 3 runs (113 atoms): 82 to 239 s each on one H100.", "single points in r²SCAN, with the search for lower states, in our DFT code, 9 runs (112 to 113 atoms): 153 to 647 s each on 8 vCPUs (AMD EPYC 9755).", "single points in r²SCAN, then r²SCAN+rVV10, then PBEsol, with the search for lower states, in our DFT code, 4 runs (113 atoms): 148 to 169 s each on 8 vCPUs (AMD EPYC 9755).", "single points in HSE06, then DD-PBE0, with the search for lower states, in our DFT code, 4 runs (113 atoms): 16 to 31 s each on one H100.", "relaxations of the film with the guest taken out, in r²SCAN at the searches' cutoff, in our DFT code, 3 runs (112 atoms): 257 to 307 s each on 4 vCPUs (AMD EPYC 9755).", "bands that could complete a lower chain, in r²SCAN at the searches' cutoff, in our DFT code, 2 runs (113 atoms): 44 to 61 s each on one H100."]}